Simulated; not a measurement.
{"formula": "TaVSi", "space_group": "P4/nmm", "property": "Bader charges", "method": {"name": "r²SCAN, with Bader's analysis of the density", "program": "our DFT code", "known_error": "In our tests on over 100 crystals, our DFT code's and VASP's mean charges of an element differed by 0.01 e in the median, and by about 0.3 e at most, in perchlorates, where our DFT code's match a calculation with all the electrons."}, "notes": ["A Bader charge is not an oxidation state: in a salt it's usually smaller, and in an alloy it also counts how the atoms share the space.", "Our own script averages the atoms' charges, and gives any maximum of the density on a bond between two like atoms of a non-metal or metalloid to those atoms.", "Electrons between the atoms, as in an electride, count as an atom's unless the density has a maximum there.", "The values leave out spin–orbit coupling."], "caution": "The crystal's structure or ground state is in some doubt; see the notes after the results.", "structure": {"origin_choice": 2, "cell": {"a": 3.534, "c": 6.97}, "sites": [["Ta", "2c", 0.25, 0.25, 0.3625], ["V", "2a", 0.75, 0.25, 0], ["Si", "2c", 0.25, 0.25, 0.7433]], "relaxed_in": "r²SCAN", "starting_structure": "a calculated one from the Open Quantum Materials Database"}, "values": {"mean_charges_e": {"Ta": 0.91, "V": 0.63, "Si": -1.54}, "mean_basin_volumes_Å3": {"Ta": 15.3, "V": 10.7, "Si": 17.5}}, "ground_state": {"method": "r²SCAN", "program": "our DFT code", "energy_above_hull_meV_per_atom": 52, "magnetic_order": "none"}, "notes_on_the_results": {"notes": ["The remaining notes are on the crystal's structure and ground state.", "The crystal lies 52 meV per atom above another structure of this formula, one from Alexandria in space group Pnma."]}, "run_times": {"this_property": ["Our DFT code, r²SCAN single point with Bader charges (6 atoms, 980 k-points): 24 s on 4 vCPUs (AMD EPYC)."]}}